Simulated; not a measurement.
{"formula": "KNaSmNbO5", "space_group": "P4/nmm", "property": "electric field gradients and quadrupole couplings", "method": {"name": "r²SCAN", "program": "our DFT code", "known_error": "In our tests on 74 crystals, 83 quadrupole couplings of various elements lay typically 10% from the measured ones, and within 25% four times in five, though small ones can be far off."}, "notes": ["The gradients are for atoms at rest. Vzz is the tensor's principal value of largest size. A coupling is the size of eQVzz/h, for the isotope's tabulated quadrupole moment Q (Stone, IAEA, INDC(NDS)-0833, 2021). A site's number counts its element's sites in the structure's order.", "Any hyperfine field from the 4f moments of Sm is left out.", "The remaining notes are on the crystal's structure and ground state.", "Sm is calculated as trivalent, with its 4f electrons held in the core, so their moment and levels are left out. Its PAW file is pslibrary's, regenerated with an added f projector that was set by agreement with VASP.", "Sm's empty 4f level may really lie below the conduction band, and narrow the gap.", "The gap in r²SCAN is usually too narrow, unless a real 4f level lies inside it."], "structure": {"origin_choice": 2, "cell": {"a": 5.685, "c": 8.23}, "sites": [["K", "2a", 0.75, 0.25, 0], ["Na", "2c", 0.25, 0.25, 0.2413], ["Sm", "2b", 0.75, 0.25, 0.5], ["Nb", "2c", 0.25, 0.25, 0.7414], ["O", "2c", 0.25, 0.25, 0.9651], ["O", "8j", 0.0186, 0.0186, 0.6692]], "relaxed_in": "r²SCAN", "starting_structure": "a calculated one from the Materials Project"}, "values": {"sites": {"K": {"Vzz_1e21_V_per_m2": 2.04, "asymmetry": 0.0, "isotope": "39K", "quadrupole_coupling_size_MHz": 2.98, "highest_NQR_line_MHz": 1.49}, "Na": {"Vzz_1e21_V_per_m2": 0.74, "asymmetry": 0.0, "Vzz_axis": "along c (towards a neighbouring O)", "isotope": "23Na", "quadrupole_coupling_size_MHz": 1.87, "highest_NQR_line_MHz": 0.933}, "Sm": {"Vzz_1e21_V_per_m2": null}, "Nb": {"Vzz_1e21_V_per_m2": 9.34, "asymmetry": 0.0, "isotope": "93Nb", "quadrupole_coupling_size_MHz": 72.3, "highest_NQR_line_MHz": 12.0}, "O1": {"Vzz_1e21_V_per_m2": 0.183, "asymmetry": 0.0, "isotope": "17O", "quadrupole_coupling_size_MHz": 0.114, "highest_NQR_line_MHz": 0.034}, "O2": {"Vzz_1e21_V_per_m2": 1.93, "asymmetry": 0.42, "isotope": "17O", "quadrupole_coupling_size_MHz": 1.19, "highest_NQR_line_MHz": 0.347}}}, "ground_state": {"method": "r²SCAN", "program": "our DFT code", "energy_above_hull_meV_per_atom": 0, "magnetic_order_without_4f_moments": "none"}, "notes_on_the_results": {"notes": ["In 10²¹ V/m², Vzz comes out as +3.1 (asymmetry 0.00) at Sm. That isn't given as a value, since the 4f electrons are frozen as a round shell, which leaves out their own gradient."]}, "run_times": {"this_property": ["Our DFT code, r²SCAN single point with electric field gradients (18 atoms, 150 k-points): 17 s on 4 vCPUs (AMD EPYC)."]}}